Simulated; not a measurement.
{"formula": "MoOCl3", "space_group": "P2_1/c", "property": "phonon spectrum", "method": {"name": "harmonic phonons by finite displacements in r²SCAN+U+rVV10", "program": "The DFT code for the forces and phonopy 4.13 for the interpolation, with our own scripts for the force constants and sums", "known_error": "In our tests of r²SCAN on magnetic insulators, mostly with a U, the highest optical frequency at Γ, without any longitudinal shift, was typically 1% from the measured one and at worst 35% (17 crystals), and the entropy, which lacks the spins' part, up to 22% too low (4)."}, "notes": ["The force constants are from frozen waves at 8 distinct wavevectors, on a superlattice that is at least 11 Å across.", "The LO–TO splitting is from Born charges and ε∞ found by perturbation theory with PBEsol+U, on the crystal as relaxed in PBEsol+U, with a U of 4.38 eV on Mo, so the longitudinal modes and the highest frequency are less sure than the rest.", "The optical frequencies at Γ are without the shift of the longitudinal modes.", "The sums over the modes are given whether or not the crystal survives to each temperature, and leave out anharmonicity, thermal expansion and the spins' part.", "An instability between the calculated wavevectors could be missed, as could a weak one to a uniform strain.", "The Debye temperature is that of a Debye spectrum with the same mean frequency, and can lie far from the usual one, which rests on the sound waves.", "The dispersion's lines are in the reciprocal axes of the conventional cell, and run from Γ up to the wave that doubles the primitive cell. A point with * is interpolated, which is least sure for the lowest branches, and can make a real mode imaginary. At ζ = 0 the longitudinal modes have their shift for that direction.", "Wavevectors q are in the reciprocal axes of the conventional cell.", "The remaining notes are on the crystal's structure and ground state.", "A real form can lie above another if it is made at high pressure or temperature. DFT can also misrank two forms, as r²SCAN puts rutile above anatase, and hcp Co above bcc.", "r²SCAN+U+rVV10 can choose the wrong magnetic order, or give one to a crystal that really has none.", "A U can give moments to a compound with one d electron that really has none, as it does the metal SrVO₃, and VO₂, whose ions really pair."], "caution": "Some of these results are doubtful; see the notes after them.", "structure": {"cell": {"a": 5.664, "b": 13.389, "c": 6.04, "beta": 92.32}, "sites": [["Mo", "4e", 0.0132, 0.1585, 0.3077], ["O", "4e", 0.1795, 0.5767, 0.1056], ["Cl", "4e", 0.1917, 0.6908, 0.5557], ["Cl", "4e", 0.2739, 0.1829, 0.6162], ["Cl", "4e", 0.289, 0.0622, 0.1413]], "relaxed_in": "r²SCAN+U+rVV10 (U = 2.7 eV on Mo)", "starting_structure": "a measured one from the Crystallography Open Database"}, "values": {"has_imaginary_modes": false, "highest_frequency_cm-1": 1057, "optical_frequencies_at_gamma_cm-1": [19, 29, 44, 44, 53, 62, 81, 86, 86, 95, 96, 97, 104, 116, 118, 120, 121, 134, 134, 139, 140, 141, 146, 171, 172, 180, 182, 189, 189, 205, 209, 218, 219, 234, 237, 240, 245, 263, 264, 264, 266, 291, 293, 297, 306, 342, 342, 353, 354, 380, 390, 396, 397, 1041, 1047, 1048, 1049], "highest_longitudinal_frequency_at_gamma_cm-1": 1057, "frequencies_at_zone_boundary_cm-1": {"q = (0, 1/2, 0)": [12, 12, 19, 19, 35, 35, 45, 45, 75, 75, 84, 84, 96, 96, 100, 100, 119, 119, 120, 120, 134, 134, 140, 140, 144, 144, 171, 171, 181, 181, 189, 189, 207, 207, 218, 218, 237, 237, 243, 243, 263, 263, 265, 265, 292, 292, 306, 306, 342, 342, 354, 354, 393, 393, 396, 396, 1047, 1047, 1048, 1048], "q = (1/2, 0, 0)": [23, 29, 33, 46, 57, 57, 57, 57, 71, 84, 86, 88, 91, 93, 96, 101, 106, 113, 114, 115, 129, 129, 135, 135, 144, 150, 175, 176, 179, 181, 187, 187, 208, 212, 219, 221, 235, 236, 239, 246, 262, 263, 263, 265, 288, 291, 298, 302, 345, 345, 351, 353, 385, 389, 395, 412, 1044, 1047, 1050, 1054], "q = (1/2, 1/2, 0)": [30, 30, 40, 40, 54, 54, 57, 57, 81, 81, 85, 85, 91, 91, 97, 97, 112, 112, 114, 114, 129, 129, 135, 135, 147, 147, 176, 176, 180, 180, 187, 187, 210, 210, 220, 220, 236, 236, 243, 243, 263, 263, 264, 264, 290, 290, 300, 300, 345, 345, 352, 352, 385, 385, 406, 406, 1046, 1046, 1052, 1052], "q = (0, 0, 1/2)": [38, 38, 45, 45, 47, 47, 55, 55, 82, 82, 86, 86, 95, 95, 103, 103, 112, 112, 116, 116, 130, 130, 133, 133, 156, 156, 158, 158, 189, 189, 190, 190, 210, 210, 211, 211, 237, 237, 242, 242, 270, 270, 272, 272, 294, 294, 296, 296, 355, 355, 361, 361, 385, 385, 400, 400, 1042, 1042, 1048, 1048], "q = (0, 1/2, 1/2)": [41, 41, 44, 44, 47, 47, 54, 54, 82, 82, 85, 85, 98, 98, 99, 99, 113, 113, 115, 115, 131, 131, 133, 133, 157, 157, 158, 158, 189, 189, 189, 189, 210, 210, 212, 212, 237, 237, 242, 242, 270, 270, 272, 272, 293, 293, 297, 297, 356, 356, 360, 360, 386, 386, 399, 399, 1042, 1042, 1048, 1048], "q = (1/2, 0, 1/2)": [44, 44, 55, 55, 59, 59, 65, 65, 77, 77, 81, 81, 96, 96, 104, 104, 109, 109, 114, 114, 124, 124, 127, 127, 154, 154, 156, 156, 188, 188, 188, 188, 211, 211, 212, 212, 236, 236, 243, 243, 271, 271, 273, 273, 293, 293, 297, 297, 350, 350, 353, 353, 389, 389, 397, 397, 1045, 1045, 1049, 1049], "q = (1/2, 1/2, 1/2)": [49, 49, 52, 52, 59, 59, 63, 63, 77, 77, 80, 80, 99, 99, 100, 100, 111, 111, 113, 113, 124, 124, 128, 128, 155, 155, 155, 155, 188, 188, 188, 188, 211, 211, 212, 212, 236, 236, 243, 243, 272, 272, 273, 273, 293, 293, 298, 298, 351, 351, 353, 353, 391, 391, 395, 395, 1046, 1046, 1049, 1049]}, "dispersion_cm-1": {"(ζ, 0, 0)": {"ζ = 0": [0, 0, 0, 19, 29, 44, 44, 53, 63, 81, 86, 86, 95, 96, 97, 104, 116, 118, 120, 121, 134, 134, 139, 140, 141, 147, 171, 172, 180, 182, 189, 190, 205, 209, 218, 219, 234, 237, 240, 245, 263, 264, 264, 266, 293, 293, 297, 306, 342, 343, 353, 354, 380, 390, 397, 409, 1041, 1047, 1049, 1055], "ζ = 1/4*": [15, 18, 32, 38, 44, 44, 51, 56, 67, 83, 85, 88, 92, 95, 96, 103, 112, 115, 117, 118, 131, 132, 137, 138, 143, 149, 173, 174, 179, 181, 188, 189, 207, 210, 218, 220, 235, 236, 240, 245, 263, 263, 264, 266, 290, 293, 298, 304, 344, 344, 352, 353, 382, 392, 393, 411, 1042, 1048, 1048, 1054], "ζ = 1/2": [23, 29, 33, 46, 57, 57, 57, 57, 71, 84, 86, 88, 91, 93, 96, 101, 106, 113, 114, 115, 129, 129, 135, 135, 144, 150, 175, 176, 179, 181, 187, 187, 208, 212, 219, 221, 235, 236, 239, 246, 262, 263, 263, 265, 288, 291, 298, 302, 345, 345, 351, 353, 385, 389, 395, 412, 1044, 1047, 1050, 1054]}, "(0, ζ, 0)": {"ζ = 0": [0, 0, 0, 19, 29, 44, 44, 53, 62, 82, 86, 86, 95, 96, 97, 105, 116, 118, 120, 121, 134, 134, 139, 140, 141, 146, 171, 172, 180, 182, 189, 189, 205, 209, 218, 219, 237, 237, 240, 245, 263, 264, 264, 266, 291, 293, 304, 306, 342, 342, 354, 355, 390, 395, 396, 397, 1047, 1047, 1048, 1049], "ζ = 1/4*": [6, 10, 17, 18, 26, 44, 44, 48, 66, 82, 83, 86, 95, 96, 98, 103, 117, 119, 119, 121, 134, 134, 139, 140, 142, 146, 171, 172, 180, 182, 189, 189, 206, 208, 218, 219, 237, 237, 241, 245, 263, 263, 264, 266, 292, 293, 305, 306, 342, 342, 354, 355, 391, 395, 395, 397, 1047, 1048, 1048, 1049], "ζ = 1/2": [12, 12, 19, 19, 35, 35, 45, 45, 75, 75, 84, 84, 96, 96, 100, 100, 119, 119, 120, 120, 134, 134, 140, 140, 144, 144, 171, 171, 181, 181, 189, 189, 207, 207, 218, 218, 237, 237, 243, 243, 263, 263, 265, 265, 292, 292, 306, 306, 342, 342, 354, 354, 393, 393, 396, 396, 1047, 1047, 1048, 1048]}, "(0, 0, ζ)": {"ζ = 0": [0, 0, 0, 19, 29, 44, 44, 53, 65, 81, 86, 86, 95, 96, 100, 104, 116, 118, 120, 121, 134, 134, 139, 140, 141, 153, 171, 172, 180, 182, 189, 190, 206, 209, 218, 219, 234, 239, 240, 245, 264, 264, 266, 272, 293, 294, 297, 306, 342, 353, 354, 377, 380, 390, 397, 402, 1041, 1047, 1049, 1050], "ζ = 1/4*": [22, 23, 31, 40, 46, 49, 51, 51, 68, 83, 87, 90, 92, 97, 99, 106, 108, 114, 116, 121, 133, 134, 136, 137, 149, 153, 166, 167, 185, 186, 189, 191, 207, 210, 215, 216, 235, 238, 242, 243, 267, 268, 268, 273, 291, 295, 296, 302, 351, 353, 355, 371, 382, 388, 399, 401, 1041, 1045, 1049, 1049], "ζ = 1/2": [38, 38, 45, 45, 47, 47, 55, 55, 82, 82, 86, 86, 95, 95, 103, 103, 112, 112, 116, 116, 130, 130, 133, 133, 156, 156, 158, 158, 189, 189, 190, 190, 210, 210, 211, 211, 237, 237, 242, 242, 270, 270, 272, 272, 294, 294, 296, 296, 355, 355, 361, 361, 385, 385, 400, 400, 1042, 1042, 1048, 1048]}}, "density_of_states": {"bin_width_cm-1": 100, "percent_of_modes": [25, 29, 26, 13, 1, 0, 0, 0, 0, 0, 7]}, "mean_frequency_cm-1": 244, "mean_frequency_by_element_cm-1": {"Mo": 214, "O": 431, "Cl": 193}, "debye_temperature_of_the_mean_frequency_K": 469, "widest_gap_cm-1": 629, "branch_groups": [{"branches": 32, "range_cm-1": [0, 191], "kinetic_energy_percent": {"Cl": 67, "Mo": 23, "O": 10}}, {"branches": 4, "range_cm-1": [205, 221], "kinetic_energy_percent": {"O": 59, "Cl": 33}}, {"branches": 4, "range_cm-1": [234, 246], "kinetic_energy_percent": {"O": 64, "Cl": 26, "Mo": 10}}, {"branches": 4, "range_cm-1": [262, 274], "kinetic_energy_percent": {"Cl": 88}}, {"branches": 4, "range_cm-1": [288, 306], "kinetic_energy_percent": {"Cl": 76, "Mo": 20}}, {"branches": 8, "range_cm-1": [342, 412], "kinetic_energy_percent": {"Cl": 70, "Mo": 30}}, {"branches": 4, "range_cm-1": [1041, 1057], "kinetic_energy_percent": {"O": 86, "Mo": 14}}], "zero_point_energy_meV_per_atom": 45.5, "vibrational_free_energy_meV_per_atom": {"50 K": 45, "100 K": 40, "200 K": 22, "298 K": -6, "600 K": -132, "1000 K": -357}, "vibrational_entropy_J_per_K_mol_atoms": {"50 K": 4.5, "100 K": 11.6, "200 K": 23.3, "298 K": 31.5, "600 K": 47.5, "1000 K": 59.9}, "isochoric_heat_capacity_J_per_K_mol_atoms": {"50 K": 7.0, "100 K": 13.6, "200 K": 19.6, "298 K": 21.7, "600 K": 23.8, "1000 K": 24.5}, "isochoric_specific_heat_at_298_K_J_per_g_K": 0.496, "mean_on_site_force_constant_N_per_m": {"Mo": 538, "O": 322, "Cl": 102}, "rms_displacement_along_one_axis_at_298_K_Å": {"Mo": 0.137, "O": 0.182, "Cl": 0.162}, "rms_displacement_along_one_axis_at_0_K_Å": {"Mo": 0.044, "O": 0.077, "Cl": 0.062}, "rms_displacement_by_axis_at_298_K_Å": {"Mo": {"a": 0.148, "b": 0.139, "c": 0.125}, "O": {"a": 0.177, "b": 0.181, "c": 0.188}, "Cl": {"a": 0.165, "b": 0.167, "c": 0.153}}}, "measured": ["Measured on MoOCl3 (phase not stated): standard entropy 163.85 J/(mol K).", "Measured on MoOCl3 (phase not stated): standard entropy 32.77 J/(K·mol of atoms)."], "ground_state": {"method": "r²SCAN+U+rVV10", "program": "dft", "energy_above_hull_meV_per_atom": 27, "magnetic_order": "antiferromagnetic", "kind_of_order_is_decided_in_this_method": false}, "notes_on_the_results": {"notes": ["The zone's boundary is listed only where a wave doubles the cell. The softest mode there has 49% of its kinetic energy on Cl and 44% on Mo, and moves the atoms mostly along a.", "The displacements are rough, since they rest on long waves that slide layers, chains or molecules past one another.", "The forces are those of its calculated antiferromagnetic order at 0 K.", "The remaining notes are on the crystal's structure and ground state.", "The crystal lies 27 meV per atom above another structure of this formula, one from our own calculations in space group P-42_1m.", "The magnetic order is undecided, since the lowest states are too close to rank with confidence.", "The gap depends on the order: in r²SCAN+U+rVV10 and on the same k-points, another state, with a net moment of 1.0 μB per formula unit, has a gap that is 0.06 eV narrower.", "The gap in r²SCAN+U+rVV10 may be too narrow, but a U on Mo or W can also open a gap in a crystal that is really a metal."]}, "run_times": {"this_property": ["r²SCAN+U+rVV10 single point, 139 runs (spin-polarised): from 18 s (20 atoms, 48 k-points) to 70 s (40 atoms, 24 k-points) on 16 vCPUs (AMD EPYC), summing to 1.8 h.", "PBEsol+U single point, 4 runs (20 atoms, spin-polarised): from 15 s (12 k-points, light settings) to 26 s (24 k-points) on 4 vCPUs (AMD EPYC), summing to 83 s.", "PBEsol+U search for the lowest filling of the orbitals, 2 runs (20 atoms, spin-polarised, light settings): 13 s (8 k-points) and 17 s (9 k-points) on 4 vCPUs (AMD EPYC).", "PBEsol+U relaxation, 3 runs (20 atoms, spin-polarised): from 13 s (16 k-points, 2 steps) to 43 s (24 k-points, 14 steps) on 16 vCPUs (AMD EPYC), summing to 85 s.", "PBEsol+U single point with band energies, 2 runs (20 atoms, 72 k-points, spin-polarised): 29 s (bands at 31 k-points) and 45 s (bands at 65 k-points) on 16 vCPUs (AMD EPYC).", "PBEsol+U DFPT permittivity and Born charges with their ground state (20 atoms, 30 k-points, further k-points of its own for the field's response, spin-polarised): 2.2 min on 16 vCPUs (AMD EPYC).", "phonopy, phonon spectrum and thermal properties from given force constants (20 atoms): 9 s on 4 vCPUs (Intel Xeon).", "phonopy, phonon density of states from given force constants (20 atoms): 3 s on 4 vCPUs (Intel Xeon).", "phonopy, phonon dispersion from given force constants (20 atoms): 1 s on 4 vCPUs (Intel Xeon).", "Together these used 31 vCPU-hours."]}}